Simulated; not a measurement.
{"formula": "CdI2", "space_group": "P3m1", "property": "electric field gradients and quadrupole couplings", "method": {"name": "r²SCAN+rVV10", "program": "dft", "known_error": "In our tests on 74 crystals, 83 quadrupole couplings of various elements lay typically 10% from the measured ones, and within 25% four times in five, though small ones can be far off."}, "notes": ["The gradients are for atoms at rest. Vzz is the tensor's principal value of largest size. A coupling is the size of eQVzz/h, for the isotope's tabulated quadrupole moment Q (Stone, IAEA, INDC(NDS)-0833, 2021). A site's number counts its element's sites in the structure's order.", "Spin–orbit coupling is left out, which can move the gradients at and beside I. In our tests it moved some heavy elements' by next to nothing, and Bi's in Bi₂Se₃ by over half.", "The remaining notes are on the crystal's structure and ground state.", "The gap of a halide in r²SCAN+rVV10 is typically 25 to 35% too narrow, by our tests.", "With spin–orbit coupling a gap in r²SCAN+rVV10 is usually too narrow, so it needn't be nearer the real one than the gap without."], "structure": {"cell": {"a": 4.246, "c": 27.578}, "sites": [["Cd", "1a", 0, 0, 0], ["Cd", "1a", 0, 0, 0.25], ["Cd", "1a", 0, 0, 0.5001], ["Cd", "1b", "1/3", "2/3", 0.75], ["I", "1a", 0, 0, 0.6877], ["I", "1b", "1/3", "2/3", 0.1877], ["I", "1b", "1/3", "2/3", 0.4377], ["I", "1b", "1/3", "2/3", 0.9376], ["I", "1c", "2/3", "1/3", 0.0624], ["I", "1c", "2/3", "1/3", 0.3124], ["I", "1c", "2/3", "1/3", 0.5624], ["I", "1c", "2/3", "1/3", 0.8124]], "relaxed_in": "r²SCAN+rVV10", "starting_structure": "a calculated one from the Materials Project"}, "values": {"sites": {"Cd1": {"Vzz_1e21_V_per_m2": -0.009, "asymmetry": 0.0}, "Cd2": {"Vzz_1e21_V_per_m2": 0.0}, "Cd3": {"Vzz_1e21_V_per_m2": 0.0}, "Cd4": {"Vzz_1e21_V_per_m2": -0.005, "asymmetry": 0.0}, "I1": {"Vzz_1e21_V_per_m2": -4.9, "asymmetry": 0.0, "Vzz_axis": "along c", "isotope": "127I", "quadrupole_coupling_size_MHz": 81.6, "highest_NQR_line_MHz": 24.5}, "I2": {"Vzz_1e21_V_per_m2": -4.89, "asymmetry": 0.0, "Vzz_axis": "along c", "isotope": "127I", "quadrupole_coupling_size_MHz": 81.4, "highest_NQR_line_MHz": 24.4}, "I3": {"Vzz_1e21_V_per_m2": -4.94, "asymmetry": 0.0, "Vzz_axis": "along c", "isotope": "127I", "quadrupole_coupling_size_MHz": 82.2, "highest_NQR_line_MHz": 24.7}, "I4": {"Vzz_1e21_V_per_m2": -4.86, "asymmetry": 0.0, "Vzz_axis": "along c", "isotope": "127I", "quadrupole_coupling_size_MHz": 80.8, "highest_NQR_line_MHz": 24.2}, "I5": {"Vzz_1e21_V_per_m2": -4.82, "asymmetry": 0.0, "Vzz_axis": "along c", "isotope": "127I", "quadrupole_coupling_size_MHz": 80.2, "highest_NQR_line_MHz": 24.1}, "I6": {"Vzz_1e21_V_per_m2": -4.89, "asymmetry": 0.0, "Vzz_axis": "along c", "isotope": "127I", "quadrupole_coupling_size_MHz": 81.3, "highest_NQR_line_MHz": 24.4}, "I7": {"Vzz_1e21_V_per_m2": -5.2, "asymmetry": 0.0, "Vzz_axis": "along c", "isotope": "127I", "quadrupole_coupling_size_MHz": 86.5, "highest_NQR_line_MHz": 25.9}, "I8": {"Vzz_1e21_V_per_m2": -5.13, "asymmetry": 0.0, "Vzz_axis": "along c", "isotope": "127I", "quadrupole_coupling_size_MHz": 85.4, "highest_NQR_line_MHz": 25.6}}}, "ground_state": {"method": "r²SCAN+rVV10", "program": "dft", "energy_above_hull_meV_per_atom": 0, "magnetic_order": "none"}, "notes_on_the_results": {"notes": ["By Löwdin's projections, I3's p orbital along the axis of Vzz holds 1.87 electrons, and the two across it 1.84 each on average; I7's p orbital along the axis of Vzz holds 1.87 electrons, and the two across it 1.84 each on average; I8's p orbital along the axis of Vzz holds 1.87 electrons, and the two across it 1.84 each on average. These counts move charge from anions to cations, so they compare only between sites with like neighbours, and to about 0.03 electron. In our tests an imbalance of under 0.2 electron followed the gradient poorly.", "At Cd2 and Cd3, Vzz is under 0.005 in size, and is counted as zero."]}, "run_times": {"this_property": ["r²SCAN+rVV10 single point with electric field gradients (12 atoms, 144 k-points): 57 s on 4 vCPUs (Intel Xeon).", "r²SCAN+rVV10 single point (12 atoms, 144 k-points): 43 s on 4 vCPUs (AMD EPYC).", "Together these used 6.7 vCPU-minutes."]}}